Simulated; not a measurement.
{"formula": "Ca2Ni15Cu2", "space_group": "R-3m", "property": "relaxed structure and formation energy", "method": {"name": "r²SCAN", "program": "dft", "known_error": "On magnetic metals in our tests, it missed measured formation enthalpies by 0.08 eV per atom and volumes by 2% on average. Its competing phases and elements may have used any of our builds. Put on one zero, their energies agreed within 0.13 meV per atom in nine of ten, but about one magnetic run in fifty ended in another state."}, "notes": ["A learned potential took the relaxation's first steps, and DFT finished it. No distortion of lower symmetry was looked for, except any that an order of spins or orbitals brings, so the crystal may be unstable against one.", "The hull is built from a list of measured and predicted phases of these elements, in the same method. Most of those were relaxed by a learned potential and then loosely by DFT, which in a few left the potential's cell as it was.", "In our tests the cohesive energies of 22 transition metals missed by 0.4 eV per atom on average, and a compound carries its elements' errors in proportion.", "The states at the Fermi level are averaged over about 0.1 eV.", "A label such as Ni1 counts that element's sites, in the structure's order.", "The formation energy is relative to fcc Ca, ferromagnetic fcc Ni and fcc Cu.", "Our list of phases has no other structure of this formula, so none was compared.", "r²SCAN can give a metal moments that are too large, or that the real one lacks, and can choose the wrong order."], "structure": {"cell": {"a": 8.285, "c": 11.921}, "sites": [["Ca", "6c", 0, 0, 0.344], ["Ni", "9d", 0.5, 0, 0.5], ["Ni", "18f", 0.2913, 0, 0], ["Ni", "18h", 0.1653, 0.8347, 0.1797], ["Cu", "6c", 0, 0, 0.0993]], "relaxed_in": "r²SCAN", "before_relaxation": {"source": "a calculated one from the Alexandria database", "space_group": "R-3m", "cell": {"a": 8.364, "c": 12.065}, "sites": [["Ca", "6c", 0, 0, 0.3438], ["Ni", "9d", 0.5, 0, 0.5], ["Ni", "18f", 0.2927, 0, 0], ["Ni", "18h", 0.1656, 0.8344, 0.1796], ["Cu", "6c", 0, 0, 0.0995]]}}, "values": {"formation_energy_eV_per_atom": -0.038, "energy_above_hull_meV_per_atom": 19, "cohesive_energy_eV_per_atom": 4.34, "band_gap_eV": 0.0, "states_at_fermi_level_per_eV_per_atom": 0.97, "unenhanced_sommerfeld_coefficient_mJ_per_K2_per_mol_of_atoms": 2.29, "density_g_per_cm3": 7.65, "volume_Å3_per_atom": 12.43, "magnetic_order": "ferromagnetic", "kind_of_order_is_decided_in_this_method": true, "net_moment_μB_per_formula_unit": 8.48, "dimensions_of_bonding": 3, "is_polar": false, "nearest_neighbours_Å": {"Ni–Ni": 2.34, "Cu–Cu": 2.37, "Ca–Cu": 2.92}, "neighbours": {"Ca": "1 Cu at 2.92 Å and 18 Ni at 2.95 to 3.19 Å", "Ni1": "8 Ni (4 at 2.34 and 4 at 2.39 Å), 2 Cu at 2.52 Å and 2 Ca at 3.19 Å [icosahedron]", "Ni2": "8 Ni at 2.34 to 2.52 Å, 2 Cu at 2.69 Å and 2 Ca at 2.95 Å [distorted icosahedron]", "Ni3": "8 Ni at 2.39 to 2.52 Å, 1 Cu at 2.56 Å and 3 Ca (1 at 2.95, 1 at 3.08 and 1 at 3.14 Å) [distorted icosahedron]", "Cu": "1 Cu at 2.37 Å, 12 Ni (3 at 2.52, 3 at 2.56 and 6 at 2.69 Å) and 1 Ca at 2.92 Å"}, "shortest_distances_of_other_pairs_Å": {"Ca–Ca": 3.72}, "lowest_mixture_of_other_formulas": [{"formula": "CaNi4Cu", "space_group": "P-6m2", "share_of_atoms": 0.632, "formation_energy_eV_per_atom": -0.09, "structure_is_by_analogy": true}, {"formula": "Ni", "share_of_atoms": 0.368}], "energy_above_that_mixture_meV_per_atom": 19}, "notes_on_the_results": {"notes": ["The relaxed crystal is itself among the listed phases, one from Alexandria."]}, "run_times": {"relaxation_and_ground_state": ["The learned potential PET-OMat, first guess at the structure, which DFT may not use (19 atoms): 7 s on 4 vCPUs (AMD EPYC).", "r²SCAN single point, 2 runs (19 atoms): 37 s (50 k-points, spin-polarised) and 37 s (200 k-points, light settings) on 4 vCPUs (Intel Xeon).", "r²SCAN single point, 12 runs (spin-polarised): from 12 s (19 atoms, 200 k-points, light settings) to 3.0 min (38 atoms, 100 k-points, light settings) on 16 vCPUs, summing to 13 min.", "r²SCAN relaxation, 3 runs (spin-polarised, 5 steps): from 20 s (19 atoms, 175 k-points) to 94 s (38 atoms, 108 k-points) on 16 vCPUs (AMD EPYC), summing to 3.0 min.", "r²SCAN single point, 2 runs (38 atoms, 100 k-points, spin-polarised, light settings): 48 s to 2.4 min each on 16 vCPUs.", "r²SCAN single point with band energies (19 atoms, 500 k-points, bands at 110 k-points, spin-polarised): 46 s on 16 vCPUs (AMD EPYC).", "Together these used 5.4 vCPU-hours."]}}